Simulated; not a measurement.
{"formula": "Tl3Mg2MnCl9", "space_group": "P-3m1", "property": "band gap", "method": {"name": "HSE06, without phonons or spin–orbit coupling, but for the values that name the coupling", "program": "dft", "known_error": "In our tests on 44 magnetic insulators of 3d metals, HSE06 missed the measured gap, mostly an edge of absorption, by 0.7 eV on average, and was usually too wide."}, "notes": ["Whether the gap is direct is judged in the zone of the magnetic cell, which is twice as large as the crystal's primitive cell and folds its bands.", "Excitations within a partly filled d shell can absorb light far below this gap.", "That is with the moments along c, and is only an estimate, since a magnet's band edges may be other states in the two methods.", "The remaining notes are on the crystal's structure and ground state.", "r²SCAN+U+rVV10 can choose the wrong magnetic order, or give one to a crystal that really has none."], "caution": "The crystal's structure or ground state is in some doubt; see the notes after the results.", "values": {"band_gap_eV": 4.94, "gap_type": "indirect", "least_direct_gap_eV": 4.99, "band_gap_with_spin_orbit_eV": 4.61, "sizes_of_the_largest_moments_within_atomic_spheres_μB": {"Mn": 4.47}}, "structure": {"cell": {"a": 7.014, "c": 8.591}, "sites": [["Tl", "1a", 0, 0, 0], ["Tl", "2d", "1/3", "2/3", 0.3347], ["Mg", "2d", "1/3", "2/3", 0.8356], ["Mn", "1b", 0, 0, 0.5], ["Cl", "3e", 0.5, 0, 0], ["Cl", "6i", 0.1679, 0.8321, 0.6684]], "relaxed_in": "r²SCAN+U+rVV10 (U = 1.7 eV on Mn)", "starting_structure": "a calculated one from the Alexandria database"}, "ground_state": {"method": "r²SCAN+U+rVV10", "program": "dft", "energy_above_hull_meV_per_atom": 16, "band_gap_eV": 4.19, "band_gap_with_spin_orbit_eV": 3.87, "magnetic_order": "antiferromagnetic"}, "notes_on_the_results": {"notes": ["The gap with spin–orbit coupling is HSE06's, less the 0.33 eV that the coupling takes from the gap in r²SCAN+U+rVV10 on this structure.", "The remaining notes are on the crystal's structure and ground state.", "The spins lie 7.0 Å or more apart and hardly couple, so they would be paramagnetic at all but the lowest temperatures.", "The ground state's band edges weren't searched for again with spin–orbit coupling, so its gap with that may be too wide."]}, "run_times": {"this_property": ["HSE06 single point with band energies (30 atoms, 12 k-points, bands at 6 k-points, spin-polarised): 96 s on 32 vCPUs (Intel Xeon)."]}}